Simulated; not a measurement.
{"formula": "KMoCl6", "space_group": "Cm", "property": "band gap", "method": {"name": "HSE06, without phonons or spin–orbit coupling", "program": "dft", "known_error": "In our one test on a magnet of a 4d or 5d metal HSE06's gap was about 2 eV wider than the measured one, and in 44 magnetic insulators of 3d metals it missed by 0.7 eV on average."}, "notes": ["Whether the gap is direct is judged in the zone of the magnetic cell, which is twice as large as the crystal's primitive cell and folds its bands.", "An atomic sphere holds only a third to three quarters of a 4d or 5d ion's spin.", "The remaining notes are on the crystal's structure and ground state.", "r²SCAN+U+rVV10 can choose the wrong magnetic order, or give one to a crystal that really has none.", "With a U, an order of the d orbitals can distort a crystal far more than it really does."], "caution": "The crystal's structure or ground state is in some doubt; see the notes after the results.", "values": {"band_gap_eV": 1.41, "gap_type": "direct", "least_direct_gap_eV": 1.41, "sizes_of_the_largest_moments_within_atomic_spheres_μB": {"Mo": 0.69}}, "structure": {"cell": {"a": 10.923, "b": 7.31, "c": 7.65, "beta": 132.63}, "sites": [["K", "2a", 0, 0, 0], ["Mo", "2a", 0.2377, 0, 0.7137], ["Cl", "2a", 0.5211, 0, 0.0271], ["Cl", "2a", 0.9553, 0, 0.4022], ["Cl", "4b", 0.2114, 0.2292, 0.9049], ["Cl", "4b", 0.2658, 0.2283, 0.524]], "relaxed_in": "r²SCAN+U+rVV10 (U = 2.7 eV on Mo)", "starting_structure": "a calculated one, made by putting other elements into a structure from the Materials Project or the Crystallography Open Database and relaxing it with the learned potential PET-OMat"}, "ground_state": {"method": "r²SCAN+U+rVV10", "program": "dft", "energy_above_hull_meV_per_atom": 30, "band_gap_eV": 0.98, "magnetic_order": "antiferromagnetic"}, "notes_on_the_results": {"notes": ["The remaining notes are on the crystal's structure and ground state.", "The crystal's relaxation began in space group F-43m with 8 atoms in the primitive cell, and didn't keep that symmetry.", "Another structure of this formula, one built by analogy with a form of KMoBr₆, in space group C2/c, lies 15 meV per atom below the crystal.", "The gap in r²SCAN+U+rVV10 may be too narrow, but a U on Mo or W can also open a gap in a crystal that is really a metal."]}, "run_times": {"this_property": ["HSE06 single point with band energies, 2 runs (16 atoms, 18 k-points, bands at 6 k-points, spin-polarised): 85 to 91 s each on 16 vCPUs (Intel Xeon).", "PBEsol+U single point, 2 runs (16 atoms, 8 k-points, spin-polarised): 6 to 7 s each on 4 vCPUs (AMD EPYC).", "PBEsol+U search for the lowest filling of the orbitals (16 atoms, 8 k-points, spin-polarised, light settings): 45 s on 4 vCPUs (AMD EPYC).", "Together these used 51 vCPU-minutes."]}}